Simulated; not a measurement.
{"film": "amorphous InGaZnO₄ (cooled at 3 K/ps)", "defect": "one Cl in place of an O", "series": "Cl atoms in place of O in amorphous InGaZnO₄ (cooled at 3 K/ps), from site to site", "method": "Plane-wave PAW DFT in our DFT code, at the one k-point (¼, ¼, ¼) and at the film's own fixed lattice. r²SCAN found the structures, with the middle of a smooth cutoff at 330 eV in the searches and then at 540 eV. HSE06, DD-PBE0 and HISS are single points at those structures, at 510 eV. DD-PBE0 has 1/ε∞ = 0.275 of exact exchange, by the film's calculated ε∞, and HISS is a double range-separated hybrid. An even number of electrons was relaxed without spin, and then tested for a lower magnetic state in r²SCAN, but not in the hybrids. \"HSE06, relaxed\" is no single point, but has each structure converged again in HSE06. At each charge DFT relaxed starting structures about the site. Where a first round of those gave a form of the wanted sort, with an even number of electrons, a learned potential proposed more. The lowest form of that sort was taken, which needn't be the lowest in the cell. Where hops were searched, it then settled, step by step, into any lower minimum that it reaches with its charge kept, either over less than 0.2 eV or, if that minimum is no hop away, by a way no higher than its lowest hop. The film wasn't annealed about it. At +1 it's the ion Cl⁻ at the chosen O's site, or within 2.5 Å of it. At −1, r²SCAN searched for a form that traps two further electrons on metals, of which one lies within 4.2 Å of that site or of the ion. Where there is none, or the level (+1/−1) lies over the conduction edge, it's a shallow donor as far as this search shows, and any such trap is at most metastable. Its starts had the ion at or beside its site, so that form and level are for an ion that has had no time to diffuse away. Parting into a neutral vacancy and a distant ion is often lower, and is estimated apart, where both were calculated. That adds the vacancy's formation energy to that of the added ion that is its cell's lowest in r²SCAN, with no interaction or barrier. Charge 0 wasn't searched, since all three traps of one electron that we tested gave it to the band in a larger cell. A formation energy has the Fermi level at the same method's conduction edge, counts Cl from ½Cl₂ and O from ½O₂ at rest, and has Kumagai and Oba's correction for a charge's images. A level (q/q′) is the Fermi level at which those charges' lowest forms tie. Unless they say otherwise, levels are counted from the same method's conduction edge in the perfect cell, with its atoms at rest, so a positive one is in the band. The valence edge is that cell's highest filled level, and a level under it means that the holes would rather be in the band. Two charges' forms may lie at different places, and what is calculated from both then includes the energy of that move. The edges are from a 2×2×2 mesh through Γ. Electrons that spread over more than a quarter of the atoms are the band's, and give no value. Atoms' charges and spins, lengths and harmonic wavenumbers are r²SCAN's, the last with all but the defect's own atoms held. A free energy adds the ideal gases, those atoms' modes and an O₂'s spin states, less the chosen O's three modes for each O of the film that those atoms include or replace, and no other change in the film's vibrations or edges. To see whether the glass itself had relaxed, each of r²SCAN's forms was undone and relaxed, which can miss a gain. A form one hop away wasn't, and may include one. It's the end of a hop that was recorded, and others may end lower. In, Ga and Zn count as bonded to O, F or N within 2.65, 2.35 and 2.5 Å, and to Cl within 0.35 more. Two anions are bonded within 2.1 Å, or 2.3 with Cl. A metal's count of O leaves out an added O₂. Its bond to O is broken or made if it passes that length by 0.15 Å on both sides. Coordinates are in Å from the middle of the defect's anions, or from the O that has most of a lone hole, as are a form's distances to the chosen site and to other forms. The film's change leaves out any atom that is added or taken out, with its bonds.", "film's_making": "The film is modelled by 8 cubic, periodic and stoichiometric cells of 168 atoms, with no surface and no hydrogen of their own. A learned potential cooled each from a melt, at 3 K/ps from 1,900 to 700 K, at no pressure. r²SCAN relaxed the cells to zero pressure, though a cube keeps a shear stress of about 1 GPa, and aged them: it put a vacancy (neutral, and +2) or a proton at each O, or a hydride beside each metal atom, relaxed, undid that and relaxed again, and kept any form that was over 0.04 eV lower with no O–O or metal–metal bond. A wider search can still find lower ones. A sputtered or ALD film isn't made so, and its structure may differ.", "known_errors": "At 30 sites of ten such defects in three compositions, r²SCAN's search was repeated with up to twice the starts and other random shakes. Of their 55 forms, 51 kept their energy within 0.05 eV. The other four differed by 0.3 to 0.5 eV (20 to 35% of r²SCAN's mean gap), two each way, so a search can miss a lower form. The two that fell were among the five traps beside F or Cl, so the level (+1/−1) may well be too high, there by 0.15 eV. In cells four times as large, relaxed again in r²SCAN at the lower cutoff and with no new search, 55 formation energies moved by 0.13 eV, and 39 levels by 0.12 (root mean squares; both about 9% of that gap). Those of charged added O, of two holes and of two trapped electrons moved by up to 0.5. At the same structures, 16 r²SCAN levels differed in VASP by 0.04 eV, and 47 formation energies by 0.08 (root mean squares; 3 and 6% of that gap). At 15 sites this defect's formation energy at +1 was higher there, by 0.13 eV (9%) on average, for a reason that we haven't traced. From each method's conduction edge, 27 two-electron levels of added O, and of N, F or Cl in an O's place, lay on average 0.60 eV higher in r²SCAN than in the RPA with G₀W₀'s edge, and 0.42 higher in HSE06 (20 and 14% of G₀W₀'s gap). DD-PBE0's and HISS's differed from the RPA's by 2 and 4% of it (root mean squares).", "lab_check": "No energy or level of this defect in an amorphous film was compared with a measurement, so those and their trends with composition are unchecked. In crystals, the enthalpies of making ZnCl₂, GaCl₃ and InCl₃ from their metals' oxides and Cl₂, with O₂ given off, were compared with measured ones, at 298 K and with r²SCAN's harmonic modes. HSE06's were 0.06 eV off for each Cl (a root mean square; 25% of these small enthalpies), within our bar of 0.2 eV, r²SCAN's 28%, DD-PBE0's 24% and HISS's 9%. HSE06's changes between metals were off by 12% of the measured changes, within our bar of 50%. None has dispersion, which would lower these open crystals, so errors may cancel there. HSE06's gap of amorphous InGaZnO₄ is 21% under measured ones, and DD-PBE0's and HISS's are 8 to 9% over.", "cell": {"atoms": "In24 Ga24 Zn24 O96", "side_Å": 12.95, "film's_density_g/cm³": 5.88}, "site": "cell 2, site 92 (In2Zn), an O that was chosen at random, apart from its cell's others, though its defect then led to a lower form of the cell", "that_O_in_the_perfect_film": {"its_metals_(and_how_many_O_each_has)": "Zn at 2.00 Å (4 O), In at 2.04 Å (4 O), In at 2.08 Å (6 O)", "Bader_charge_e": -1.27, "electron's_potential_energy_over_the_mean_at_O_eV": 0.42, "atoms_within_3.5_Å_of_it_xyz": "O 0.00 0.00 0.00; Zn -0.18 1.98 0.18; In 0.24 -0.69 -1.90; In -1.19 -0.72 1.54; O 1.18 1.23 -2.22; O 0.35 1.98 2.05; O -2.51 1.07 1.11; O 0.41 -0.91 2.91; O -2.69 -1.53 0.29; O 2.09 -1.60 -1.87; Ga 2.56 1.66 -1.08; O 3.26 0.36 0.14; Zn 1.49 0.70 2.85; O -1.58 2.89 -0.84; Ga 3.06 -1.45 -0.35; O 1.67 3.06 -0.19"}, "cell's_gap_eV": {"r²SCAN": 1.61, "HSE06": 2.77, "DD-PBE0": 3.72, "HISS": 3.71, "HSE06, relaxed": 2.81}, "calculated_static_permittivity_in_the_correction": 12.8, "charges": [{"charge": "+1", "starting_structures": "21", "it_is": "a chloride ion", "its_anions": [{"atom": "Cl", "its_metals_(and_how_many_O_each_has)": "Zn at 2.37 Å (3 O), In at 2.52 Å (5 O)", "Bader_charge_e": -0.64}], "from_the_chosen_site_Å": 0.32, "film's_change": {"furthest_move": "In by 1.57 Å", "move_over_0.5_Å": "1 In, 2 Zn and 2 O", "bonds_broken": "2 Zn–O", "bonds_made": "2 In–O, 1 Ga–O and 2 Zn–O"}, "atoms_within_3.5_Å_xyz": "Cl 0.00 0.00 0.00; Zn -0.23 2.32 0.45; In -1.50 -0.74 1.88; O 1.30 1.37 -2.28; O -2.58 1.14 1.40; Ga 2.90 -1.24 -0.15; O 2.15 -1.50 -1.77; In 0.83 -0.60 -3.03; O -2.86 -1.45 0.40; O 0.17 -0.69 3.16; O 3.18 0.57 0.27; Ga 2.56 1.86 -1.04; O 0.73 2.40 2.21; O 2.39 -2.15 1.29", "its_own_atoms'_wavenumbers_cm⁻¹": [262, 202, 126], "formation_energy_eV": {"r²SCAN": 0.66, "HSE06": 1.01, "DD-PBE0": 1.4, "HISS": 1.55, "HSE06, relaxed": 1.03}, "of_which_the_images'_correction_in_r²SCAN_eV": 0.11, "to_add_for_a_free_energy_eV": {"against": "1 bar of Cl₂ and 0.2 bar of O₂"}}, {"charge": "−1", "starting_structures": "40, of which 21 shared their charge with a band, or had no bond to hold it", "it_is": "a chloride ion, with two electrons trapped near it", "its_anions": [{"atom": "Cl", "its_metals_(and_how_many_O_each_has)": "Zn at 2.44 Å (3 O), In at 2.54 Å (5 O), In at 2.75 Å (2 O)", "Bader_charge_e": -0.66}], "trapped_electrons": {"of_the_highest_filled_level": "In with 2 O has 29% (and gains 0.93 e), Zn with 3 O has 9% (and gains 0.18 e)", "closest_of_those_metals": "In–Zn at 2.82 Å, against 3.35 in the perfect film"}, "from_the_chosen_site_Å": 0.34, "film's_change": {"furthest_move": "O by 2.89 Å", "move_over_0.5_Å": "4 O, 2 In and 1 Ga", "bonds_broken": "5 In–O, 1 Ga–O and 1 Zn–O", "bonds_made": "4 In–O, 2 Ga–O and 1 Zn–O"}, "atoms_within_3.5_Å_xyz": "Cl 0.00 0.00 0.00; Zn -0.18 2.40 0.43; In -1.51 -0.67 1.93; In -0.22 -1.77 -2.09; O 1.87 -1.52 -1.80; Ga 2.80 -1.27 -0.24; O 0.14 2.08 2.29; O 1.13 2.13 -1.98; O -2.82 -1.37 0.40; O 3.14 0.54 0.22; O -2.66 1.16 1.41; O 0.13 -0.79 3.23; Ga 2.59 1.96 -0.90; O 2.31 -2.19 1.22", "its_own_atoms'_wavenumbers_cm⁻¹": [249, 207, 130], "trapped_electrons'_Kohn–Sham_level_from_the_conduction_edge_eV": {"r²SCAN": -1.13, "HSE06": -1.82, "DD-PBE0": -2.69, "HISS": -2.42, "HSE06, relaxed": -1.86}, "formation_energy_eV": {"r²SCAN": 2.79, "HSE06": 2.76, "DD-PBE0": 2.38, "HISS": 2.72, "HSE06, relaxed": 2.71}, "of_which_the_images'_correction_in_r²SCAN_eV": 0.06, "to_add_for_a_free_energy_eV": {"against": "1 bar of Cl₂ and 0.2 bar of O₂"}}], "between_the_charges'_forms_in_r²SCAN_Å": {"+1 and −1": 0.0}, "levels_from_the_conduction_edge_eV": {"(+1/−1)": {"r²SCAN": 1.07, "HSE06": 0.88, "DD-PBE0": 0.49, "HISS": 0.59, "HSE06, relaxed": 0.84}}, "stablest_of_these_charges_at_the_conduction_edge,_before_any_hop": {"r²SCAN": "+1", "HSE06": "+1", "DD-PBE0": "+1", "HISS": "+1", "HSE06, relaxed": "+1"}, "those_methods_agree_on_it": true, "notes": ["Adding this defect and undoing it lowered the cell by 0.08 eV in r²SCAN, so the search began again from the lower cell, in which the chosen O may have moved, and all values are counted from that.", "At charge +1, this is the form into which it settled while its hops were searched, 0.08 eV under the first search's lowest in r²SCAN. ", "At charge −1, the film doesn't go back once the defect is undone, but in r²SCAN stays 1.40 eV over where it began.", "In r²SCAN, HSE06, DD-PBE0, HISS and relaxed HSE06 it's a shallow donor here, unless the ion can leave its site behind, and this form at −1 is at most metastable."], "note_on_the_runs": "A run of rough relaxations has up to four, with the time of all and the steps of the longest.", "run_times": ["rough r²SCAN relaxations of a search, in our DFT code, 72 runs (168 atoms): 73 to 2,385 s each on 4 vCPUs (AMD EPYC, AMD EPYC 9755, Intel Xeon).", "relaxations with a learned potential, and not DFT, 2 runs (168 atoms): 5 to 7 s each on one shared H100.", "r²SCAN relaxation and single point, in our DFT code, 9 runs (168 atoms): 180 to 472 s each on 8 vCPUs (AMD EPYC, AMD EPYC 9755, Intel Xeon).", "single points in HSE06, DD-PBE0, HISS, with the search for lower states, in our DFT code, 5 runs (168 atoms): 40 to 43 s each on one H100.", "HSE06 relaxation and single point, in our DFT code, 5 runs (168 atoms): 23 to 33 s each on one H100.", "r²SCAN force constants by finite differences, in our DFT code, 6 runs (168 atoms): 201 to 486 s each on 8 vCPUs (AMD EPYC, AMD EPYC 9755, Intel Xeon).", "the molecule Cl₂ in each method, with its modes, in our DFT code (2 atoms): 314 s on 8 vCPUs (Intel Xeon).", "the molecule O₂ in each method, in our DFT code (2 atoms): 256 s on 8 vCPUs (AMD EPYC).", "rough r²SCAN relaxations of a search, in our DFT code (168 atoms): 53 s on 8 vCPUs (AMD EPYC).", "single points in r²SCAN, HSE06, DD-PBE0, HISS, with the search for lower states, in our DFT code (168 atoms): 147 s on one H100.", "single points in HSE06, with the search for lower states, in our DFT code (168 atoms): 38 s on one H100."]}